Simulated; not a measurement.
{"formula": "C6H9ClN2O2", "space_group": "C2/c", "property": "refractive index and optical absorption", "method": {"name": "r²SCAN+rVV10 by independent particles, moved to HSE06's gap, without excitons, local fields, phonons or spin–orbit coupling", "program": "dft", "known_error": "In our tests on three crystals of molecules or rare-gas atoms the refractive index was 6 to 9% too high, partly because their relaxed cells are denser than the measured ones."}, "notes": ["Local fields, which are strong in a molecule or a molecular ion, would lower the index most along its bonds, and can halve the birefringence, though they hardly changed a carbonate's.", "The onsets rest on HSE06's gap, which is too narrow in such crystals, and leave out excitons, which lower a real edge and so take back much of that error, or reverse it. In our two tests, that gap lay 0.3 and 0.4 eV above the measured edge of absorption.", "Coordinates of k are in the reciprocal axes of the conventional cell.", "The remaining notes are on the crystal's structure and ground state.", "In a crystal of molecules, the gap in r²SCAN+rVV10 was typically 35 to 45% narrower than by G₀W₀ in our tests."], "values": {"refractive_index_at_long_wavelengths": 1.7, "electronic_permittivity": 2.9, "refractive_index_at_589_nm": 1.73, "refractive_index_at_589_nm_by_polarisation": {"along c": 1.59, "perpendicular to the bc plane": 1.77, "along b": 1.81}, "birefringence_at_long_wavelengths": 0.212, "birefringence_at_589_nm": 0.23, "abbe_number": 44, "onset_of_direct_absorption_at_1_per_μm_eV": 5.66, "onset_above_band_gap_eV": 0.2, "onset_of_direct_absorption_at_10_per_μm_eV": 5.79, "direct_absorption_at_589_nm_per_μm": 0, "efficiency_of_an_ideal_solar_cell_0.5_μm_thick_by_direct_absorption_percent": 0.0}, "structure": {"cell": {"a": 21.05, "b": 6.462, "c": 12.759, "beta": 125.91}, "sites": [["C", "8f", 0.0288, 0.096, 0.1531], ["C", "8f", 0.0291, 0.3948, 0.4058], ["C", "8f", 0.0466, 0.1911, 0.4202], ["C", "8f", 0.0859, 0.4324, 0.9637], ["C", "8f", 0.1283, 0.11, 0.4989], ["C", "8f", 0.1851, 0.2888, 0.5353], ["H", "8f", 0.0686, 0.3107, 0.001], ["H", "8f", 0.0951, 0.3651, 0.8948], ["H", "8f", 0.0971, 0.1446, 0.7233], ["H", "8f", 0.1377, 0.0029, 0.9453], ["H", "8f", 0.142, 0.0317, 0.5861], ["H", "8f", 0.1609, 0.4417, 0.6512], ["H", "8f", 0.1851, 0.3344, 0.453], ["H", "8f", 0.2064, 0.4111, 0.1058], ["H", "8f", 0.2444, 0.2495, 0.6176], ["O", "8f", 0.0401, 0.1065, 0.6683], ["O", "8f", 0.0486, 0.4278, 0.168], ["N", "8f", 0.0866, 0.2318, 0.2062], ["N", "8f", 0.1619, 0.4785, 0.5727], ["Cl", "8f", 0.2014, 0.2825, 0.8285]], "relaxed_in": "r²SCAN+rVV10", "starting_structure": "a measured one from the Crystallography Open Database"}, "ground_state": {"method": "r²SCAN+rVV10", "program": "dft", "energy_above_hull_meV_per_atom": 275, "magnetic_order": "none"}, "notes_on_the_results": {"notes": ["Every transition is moved up by 1.03 eV, which makes the least direct gap 5.52 eV, as in HSE06. The band gap in HSE06 is 5.46 eV, and without phonons nothing is absorbed between the two.", "The transition across r²SCAN+rVV10's least direct gap, at the zone-boundary point k = (0.5, 0.5, 0), is forbidden or nearly so: its Kane energy 2|p|²/m is under 0.01 eV. The first transition at that point whose mean Kane energy is 1 eV or more lies 0.58 eV higher.", "Some polarisation reaches 1 per μm at 5.58 eV, and at 5.85 eV all of them do, a spread of 0.27 eV. The first polarisation lies at 7° from a and the last at 17° from c, 64° apart.", "Up to 13 eV, the mean ε₂, smoothed by 0.1 eV, has peaks of 3.5 at 6.2 eV, 2.4 at 8.2 eV and 3.1 at 12.6 eV.", "The remaining notes are on the crystal's structure and ground state.", "Its volume ends 8% smaller than in the measured structure from which it began. The calculation leaves out thermal and zero-point expansion.", "The crystal's relaxation began in space group P-1 with 80 atoms in the primitive cell, and ended within 0.03 Å of the higher symmetry of space group C2/c.", "Another structure of this formula, a measured one (COD 7214292) in space group Pca2_1, made of separate Cl and C₆H₉O₂N₂ groups whose atoms are bonded differently, lies 65 meV per atom below the crystal."]}, "run_times": {"this_property": ["HSE06 single point with band energies (80 atoms, 8 k-points, bands at 4 k-points): 52 s on 32 vCPUs (Intel Xeon).", "r²SCAN+rVV10 single point with independent-particle optics, 2 runs (80 atoms, 36 k-points): 61 s (1 k-point for the optics, 116 empty bands) and 27 min (180 empty bands, k·p interpolation between the k-points) on 16 vCPUs (Intel Xeon).", "Together these used 7.9 vCPU-hours."]}}